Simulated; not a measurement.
{"formula": "Nb2CSe2", "space_group": "R-3m", "property": "one free layer's structure and bands, and the energy to peel it off the crystal", "method": {"name": "r²SCAN+rVV10", "program": "dft", "known_error": "In our tests its exfoliation energies lay within the wide scatter of measurements for three crystals and 35% under the one measurement for a fourth, and of gapless layers only graphene has been compared, whose work function it put 0.3 eV too low."}, "notes": ["The layer's values leave out spin–orbit coupling.", "The shortest contact between the crystal's layers is Se–Se.", "The layer was relaxed with about 14 Å of vacuum between its images, keeping its symmetry, and wasn't tested for distortions or unstable vibrations. Its cell is converged to about 0.3% by its stress, with any steps made between relaxations in fixed cells.", "The space group and the ground state are the bulk crystal's, as are the sizes of the errors in the later notes, though their warnings about the method hold for the layer too."], "caution": "Some of these results are doubtful; see the notes after them.", "structure": {"free_layer": {"layer_group_in_its_standard_setting": "p-3m1", "cell": {"a": 3.326, "b": 3.326, "gamma": 120.0}, "columns": ["element", "x", "y", "height_Å"], "atoms": [["Nb", 0.6667, 0.3333, -1.16], ["Nb", 0.3333, 0.6667, 1.16], ["C", 0.0, 0.0, 0.0], ["Se", 0.3333, 0.6667, -2.947], ["Se", 0.6667, 0.3333, 2.947]], "relaxed_in": "r²SCAN+rVV10"}, "bulk_crystal": {"cell": {"a": 3.326, "c": 27.407}, "sites": [["Nb", "6c", 0, 0, 0.3757], ["C", "3a", 0, 0, 0], ["Se", "6c", 0, 0, 0.2259]], "relaxed_in": "r²SCAN+rVV10", "starting_structure": "a calculated one, made by putting other elements into a structure from the Materials Project or the Crystallography Open Database and relaxing it with the learned potential PET-OMat"}}, "values": {"exfoliation_energy_meV_per_Å2": 23.6, "exfoliation_energy_meV_per_atom": 45, "exfoliation_energy_from_a_better_stacking_meV_per_Å2": 25.6, "layer_band_gap_eV": 0.0, "layer_states_at_fermi_level_per_eV_per_atom": 0.18, "layer_work_function_eV": 5.27, "layer_magnetic_order": "none", "layer_thickness_between_outermost_nuclei_Å": 5.89, "layer_strain_when_freed_percent": 0.0, "layer_spacing_in_the_crystal_Å": 9.14, "shortest_contact_between_layers_Å": 3.77}, "ground_state": {"method": "r²SCAN+rVV10", "program": "dft", "energy_above_hull_meV_per_atom": 12, "magnetic_order": "none"}, "notes_on_the_results": {"notes": ["By an estimate from runs of rigid layers, the crystal would gain 2.0 meV/Å² by sliding its layers to another stacking.", "The remaining notes are on the crystal's structure and ground state.", "The crystal lies 12 meV per atom above another structure of this formula, one from our own calculations in space group P3m1."]}, "run_times": {"this_property": ["r²SCAN+rVV10 single point, 8 runs (5 atoms): from 12 s (289 k-points, cell with vacuum) to 47 s (2,312 k-points) on 4 vCPUs (AMD EPYC), summing to 3.0 min.", "r²SCAN+rVV10 single point (5 atoms, 2,312 k-points): 18 s on 16 vCPUs (AMD EPYC).", "r²SCAN+rVV10 relaxation in a fixed cell, 2 runs (5 atoms, 289 k-points, cell with vacuum, 4 steps): 6 to 7 s each on 16 vCPUs (AMD EPYC).", "r²SCAN+rVV10 single point with band energies (5 atoms, 289 k-points, bands at 172 k-points, cell with vacuum): 9 s on 16 vCPUs (AMD EPYC).", "Together these used 23 vCPU-minutes."]}}